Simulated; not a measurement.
{"formula": "CaNb2O6", "space_group": "C2/m", "property": "band gap under pressure", "method": {"name": "r²SCAN, from cells of slightly less and more volume with the shape and atoms relaxed, at 0 K", "program": "dft", "known_error": "In our tests of r²SCAN on nine mostly stiff crystals without moments, the gap's dE/d ln V was on average 1.0 eV from the measured one and its dE/dP 7 meV per GPa, though a soft crystal's error per GPa can be many times that."}, "notes": ["The remaining notes are on the crystal's structure and ground state.", "In a wide-gap oxide of Ti, V, Nb, Ta, Mo or W, the gap in r²SCAN is typically 0 to 15% below the measured edge of absorption, by our tests."], "caution": "Some of these results are doubtful; see the notes after them.", "values": {"gap_slope_with_pressure_meV_per_GPa": 0.7, "gap_slope_with_log_volume_eV": -0.07, "least_direct_gap_slope_with_log_volume_eV": 0.0, "hydrostatic_bulk_modulus_GPa": 98.8}, "structure": {"cell": {"a": 9.99, "b": 3.816, "c": 7.229, "beta": 115.86}, "sites": [["Ca", "2a", 0, 0, 0], ["Nb", "4i", 0.1799, 0, 0.6305], ["O", "4i", 0.0182, 0, 0.6888], ["O", "4i", 0.2994, 0, 0.432], ["O", "4i", 0.3377, 0, 0.8804]], "relaxed_in": "r²SCAN", "starting_structure": "a calculated one from the Alexandria database"}, "ground_state": {"method": "r²SCAN", "program": "dft", "energy_above_hull_meV_per_atom": 16, "band_gap_eV": 4.18, "magnetic_order": "none"}, "notes_on_the_results": {"notes": ["With 2% less and more volume (steps of 0.02 in ln V), and the shape and atoms relaxed, the pressure changes by +2.06 and −1.89 GPa, which is a bulk modulus of 98.8 GPa. Each 1% of volume changes a by 0.29%, b by 0.18% and c by 0.51%, and the angles too.", "The r²SCAN gap changes by −1 meV when squeezed and by −3 meV when stretched, so dE/d ln V is −0.07 eV and dE/dP is 0.7 meV per GPa. The two sides differ, so that slope is rough.", "The least direct gap changes by −2 meV when squeezed and by −2 meV when stretched, so its dE/d ln V is 0.00 eV and its dE/dP is 0.0 meV per GPa. The two sides differ, so that slope is rough.", "A slope of under 1 eV in the volume is within the method's error, so even its sign is unsure.", "The remaining notes are on the crystal's structure and ground state.", "The crystal lies 16 meV per atom above another structure of this formula, a measured one (COD 9000191) in space group Pbcn."]}, "run_times": {"this_property": ["r²SCAN relaxation in a fixed cell, 7 runs (9 atoms, 375 k-points): from 10 s (1 step) to 14 s (5 steps) on 16 vCPUs (AMD EPYC), summing to 81 s.", "r²SCAN single point with band energies, 3 runs (9 atoms, 72 k-points, bands at 76 k-points): 15 to 16 s each on 4 vCPUs (AMD EPYC), summing to 47 s.", "Together these used 25 vCPU-minutes."]}}